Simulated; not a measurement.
{"formula": "GdCu3Fe4O12", "space_group": "Im-3", "property": "surface energy and band edges", "of": {"face": "(1 1 0)", "terminations": ["2 O, with O at 0.11 Å beneath it as cut", "2 O, with O at 0.86 Å beneath it as cut"]}, "method": {"name": "r²SCAN+U (U = 2.5 eV on Fe) on a slab", "program": "dft"}, "notes": ["The cut breaks 10.4 Fe–O (2.00 Å), 7.8 Gd–O (2.59 Å) and 2.6 Cu–O (1.86 Å) bonds per nm², for the two new faces together.", "The slab's two sides differ, so its energy and stress are their means, and any pair of numbers is in the order of the terminations.", "With a U, the d or f electrons at a face may have several states, and no other was sought.", "The remaining notes are on the crystal's structure and ground state.", "The measured crystal that matches it was made under high pressure, and may be only metastable at normal pressure.", "r²SCAN binds monovalent Cu in oxides too weakly against divalent Cu and the metal, by about 0.1 eV for each Cu atom in our test against measurement. So it makes Cu₂O unstable against CuO and Cu, though the real one is stable.", "In our tests on oxides, the gap in r²SCAN with a U missed measured ones by 0.5 eV on average, and was about as often too wide as too narrow.", "r²SCAN+U can choose the wrong magnetic order, or give one to a crystal that really has none."], "caution": "Some of these results are doubtful; see the notes after them.", "values": {"mean_surface_energy_J_per_m2": null, "ionisation_energy_eV": null, "electron_affinity_eV": null}, "structure": {"cell": {"a": 7.379}, "sites": [["Gd", "2a", 0, 0, 0], ["Cu", "6b", 0, 0.5, 0.5], ["Fe", "8c", 0.25, 0.25, 0.25], ["O", "24g", 0, 0.1654, 0.3096]], "relaxed_in": "r²SCAN+U (U = 2.5 eV on Fe)", "starting_structure": "a measured one from the Crystallography Open Database", "slab": {"atoms": 120, "thickness_A": 15.7, "surface_cell": {"a": 7.38, "b": 10.44, "gamma": 90.0}}}, "ground_state": {"method": "r²SCAN+U", "program": "dft", "energy_above_hull_meV_per_atom": 13, "magnetic_order": "antiferromagnetic"}, "notes_on_the_results": {"notes": ["Those differ slightly, which adds to the error of any difference between the runs, and can by itself fail a check.", "The slab, or the cell that it's set against, may not have kept the crystal's state of spins and orbitals, since the slab has under a quarter of that cell's gap. So its figures are unreliable, and none is given as a value.", "The slab is bare and stoichiometric. A learned potential (PET-OMat, with Tb for Gd) chose its cut and starting positions, from which r²SCAN+U relaxed it, with its middle held."], "on_the_method": {"known_error": "None applies, since it gives no value."}}, "run_times": {"this_property": ["The learned potential PET-OMat, first guess at the structure, which DFT may not use (40 atoms): 8 s on 4 vCPUs (Intel Xeon).", "The learned potential PET-OMat, screening and relaxations of candidate slabs, 7 runs: from 10 s (at most 96 atoms) to 3.3 min (at most 189 atoms, 1 face) on 16 vCPUs, summing to 12 min.", "r²SCAN+U single point, 10 runs (spin-polarised): from 76 s (80 atoms, 9 k-points, cell with vacuum) to 20 min (80 atoms, 48 k-points, cell with vacuum) on 16 vCPUs, summing to 94 min.", "r²SCAN+U single point, 3 runs (40 atoms, spin-polarised): from 30 s (24 k-points) to 72 s (30 k-points) on 4 vCPUs (Intel Xeon), summing to 2.9 min.", "r²SCAN+U single point, 2 runs (spin-polarised, cell with vacuum): 10 min (120 atoms, 48 k-points) and 64 min (240 atoms, 30 k-points) on 32 vCPUs.", "r²SCAN+U relaxation in a fixed cell, 4 runs (spin-polarised, cell with vacuum): from 3.8 min (80 atoms, 9 k-points, 6 steps) to 12 min (120 atoms, 9 k-points, 5 steps) on 16 vCPUs (Intel Xeon), summing to 31 min.", "r²SCAN+U relaxation in a fixed cell (120 atoms, 20 k-points, spin-polarised, cell with vacuum, 6 steps): 12 min on 32 vCPUs (Intel Xeon).", "r²SCAN+U single point with band energies (120 atoms, 48 k-points, bands at 17 k-points, spin-polarised, cell with vacuum): 27 min on 32 vCPUs (Intel Xeon).", "r²SCAN+U single point with band energies (40 atoms, 3×3×3 k-mesh, bands at 1 k-point, spin-polarised): 34 s on 4 vCPUs (Intel Xeon).", "r²SCAN+U single point with band energies (120 atoms, 16 k-points, bands at 20 k-points, spin-polarised, cell with vacuum): 20 min on 16 vCPUs (Intel Xeon).", "HSE06 single point with band energies (40 atoms, 3×3×3 k-mesh, bands at 2 k-points, spin-polarised): 78 s on 32 vCPUs (Intel Xeon).", "HSE06 single point (80 atoms, 6 k-points, spin-polarised, cell with vacuum): 21 min on 16 vCPUs (Intel Xeon).", "HSE06 single point (80 atoms, 9 k-points, spin-polarised, cell with vacuum): 17 min on 32 vCPUs (Intel Xeon).", "r²SCAN+U single point, with its SCF unconverged (200 atoms, 4 k-points, spin-polarised, cell with vacuum): 73 min on 32 vCPUs (AMD EPYC).", "r²SCAN+U single point, out of memory (200 atoms, 4 k-points, spin-polarised, cell with vacuum): 11 s on 32 vCPUs (AMD EPYC).", "r²SCAN+U single point (200 atoms, 4 k-points, spin-polarised, cell with vacuum): 20 min on 32 vCPUs (Intel Xeon).", "r²SCAN+U single point, unfinished (200 atoms, 36 k-points, spin-polarised, cell with vacuum): 23 min on 32 vCPUs (Intel Xeon).", "Together these used 179 vCPU-hours.", "These runs were for 4 cuts of its faces together."]}}